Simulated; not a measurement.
{"formula": "DyCuGe", "space_group": "P6_3mc", "property": "relaxed structure and ground state", "method": {"name": "B3LYP", "program": "our DFT code", "in_general": "The crystal is relaxed with density functional theory in our DFT code, a plane-wave PAW code, using B3LYP, a hybrid functional that was fitted to molecules, with a fifth of exact exchange, with spin. DFT starts from a learned potential's guess (PET-MAD or PET-OMat) where that lies near the starting structure, and from the starting structure too where the guess goes far. A few collinear magnetic orders are tried wherever a moment survives, and the relaxation keeps the starting symmetry unless such an order lowers it. All this is at 0 K, for perfectly ordered crystals, without zero-point energy, spin–orbit coupling, a Hubbard U or long-range dispersion forces. Here r²SCAN relaxes each crystal first and searches its magnetic orders. B3LYP then relaxes it again on a coarser k-mesh, and its energy is corrected to the usual mesh by the change that r²SCAN shows between the two. In HSE06, where we tested it, that leaves an error of about 2 meV per atom in an insulator, and up to 20 in a metal. Where both functionals give a crystal no moments and a gap of over 0.15 eV, and r²SCAN shows that the coarser mesh displaces its structure, that is corrected in the same way.", "caveats": ["Holding 4f in the core can leave false steps in formation energy against La and Lu, which keep it in the valence. We haven't measured them in B3LYP. A frozen 4f shell overstates the lanthanides' contraction. In our r²SCAN tests against measured cells, insulators' volumes were typically 2% too large with Pr or Nd and 1 to 2% too small with Dy to Tm, against 0.5% too large with Y, La or Lu.", "Our PAW files hold the 4f electrons of Dy in the core, as those of a trivalent ion, so its 4f moments and levels are left out unless a method treats that shell by name."]}, "notes": ["Dy is calculated as trivalent, with its 4f electrons held in the core, so their moment and levels are left out. Its PAW file is pslibrary's, regenerated by Quantum ESPRESSO 7.5's atomic code with an added f projector that was set by agreement with VASP.", "Holding 4f in the core can leave false steps in formation energy against La and Lu, which keep it in the valence. We haven't measured them in B3LYP. A frozen 4f shell overstates the lanthanides' contraction. In our r²SCAN tests against measured cells, insulators' volumes were typically 2% too large with Pr or Nd and 1 to 2% too small with Dy to Tm, against 0.5% too large with Y, La or Lu.", "B3LYP began from r²SCAN's result, and ran on a coarser k-mesh. Its energy is corrected to the usual mesh by the change that r²SCAN shows between the two, which in a metal leaves it uncertain by 5 to 20 meV per atom."], "structure": {"cell": {"a": 4.278, "c": 7.453}, "sites": [["Dy", "2a", 0, 0, 0], ["Cu", "2b", "1/3", "2/3", 0.2279], ["Ge", "2b", "1/3", "2/3", 0.7744]], "relaxed_in": "B3LYP", "starting_structure": "a calculated one from the Materials Project", "before_relaxation": {"space_group": "P6_3mc", "cell": {"a": 4.232, "c": 7.203}, "sites": [["Dy", "2a", 0, 0, 0], ["Cu", "2b", "1/3", "2/3", 0.2139], ["Ge", "2b", "1/3", "2/3", 0.7758]]}}, "values": {"volume_Å3_per_atom": 19.69, "density_g_per_cm3": 8.4, "formation_energy_eV_per_atom": -0.733, "band_gap_eV": 0.0, "magnetic_order_without_4f_moments": "none"}, "notes_on_the_results": {"notes": ["Relaxed DyCuGe: space group P6_3mc, 6 atoms in the primitive cell, 19.69 Å³ per atom, 8.40 g/cm³", "Neighbours: Dy has 6 Ge (3 at 2.99 and 3 at 3.21 Å), 6 Cu (3 at 3.00 and 3 at 3.20 Å) and 2 Dy at 3.73 Å. Cu has 3 Ge at 2.49 Å and 6 Dy (3 at 3.00 and 3 at 3.20 Å). Ge has 3 Cu at 2.49 Å and 6 Dy (3 at 2.99 and 3 at 3.21 Å).", "Formation energy: −0.733 eV per atom, from hcp Dy (space group P6_3/mmc, with weak antiferromagnetic 5d moments in B3LYP), fcc Cu (space group Fm-3m) and Ge (space group Fd-3m).", "Magnetism: no moments. Dy's 4f moment is left out, since its 4f electrons are held in the core. No lower state with moments came from a search in r²SCAN.", "r²SCAN had relaxed the crystal to 18.71 Å³ per atom.", "Band gap (B3LYP): none, so it is a metal."]}, "run_times": {"this_calculation": ["The learned potential PET-OMat, first guess at the structure, which DFT may not use (6 atoms): 9 s on 4 vCPUs (Intel Xeon).", "Our DFT code, r²SCAN single point, 7 runs (6 atoms): from 11 s (144 k-points) to 21 s (1,008 k-points) on 4 vCPUs, summing to 1.9 min.", "Our DFT code, r²SCAN relaxation (6 atoms, 405 k-points, 7 steps): 21 s on 4 vCPUs (AMD EPYC).", "Our DFT code, B3LYP relaxation (6 atoms, 144 k-points, 6 steps): 4.6 min on 16 vCPUs (Intel Xeon).", "Together these used 84 vCPU-minutes."]}}